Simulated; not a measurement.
{"formula": "C3H5KO4", "space_group": "P2_1/c", "property": "band gap under pressure", "method": {"name": "r²SCAN+rVV10, from cells of slightly less and more volume with the shape and atoms relaxed, at 0 K", "program": "dft", "known_error": "In our tests of r²SCAN on nine mostly stiff crystals without moments, the gap's dE/d ln V was on average 1.0 eV from the measured one and its dE/dP 7 meV per GPa, though a soft crystal's error per GPa can be many times that."}, "notes": ["The remaining notes are on the crystal's structure and ground state.", "The gap in r²SCAN+rVV10 is typically 20 to 30% too narrow, by our tests."], "caution": "Some of these results are doubtful; see the notes after them.", "values": {"gap_slope_with_pressure_meV_per_GPa": -2.8, "gap_slope_with_log_volume_eV": 0.06, "least_direct_gap_slope_with_log_volume_eV": 0.22, "hydrostatic_bulk_modulus_GPa": 22.7}, "structure": {"cell": {"a": 4.683, "b": 10.43, "c": 10.642, "beta": 105.01}, "sites": [["K", "4e", 0.2084, 0.0076, 0.3542], ["H", "4e", 0.0549, 0.2315, 0.7767], ["H", "4e", 0.1814, 0.04, 0.9742], ["H", "4e", 0.2641, 0.7415, 0.0785], ["H", "4e", 0.376, 0.079, 0.856], ["H", "4e", 0.3699, 0.6461, 0.4156], ["C", "4e", 0.2538, 0.1187, 0.9223], ["C", "4e", 0.2847, 0.2311, 0.6072], ["C", "4e", 0.4591, 0.2057, 0.0209], ["O", "4e", 0.0033, 0.6836, 0.6512], ["O", "4e", 0.1657, 0.1919, 0.1704], ["O", "4e", 0.2693, 0.1114, 0.6097], ["O", "4e", 0.4075, 0.6987, 0.0397]], "relaxed_in": "r²SCAN+rVV10", "starting_structure": "a measured one from the Crystallography Open Database"}, "ground_state": {"method": "r²SCAN+rVV10", "program": "dft", "energy_above_hull_meV_per_atom": 143, "band_gap_eV": 5.62, "magnetic_order": "none"}, "notes_on_the_results": {"notes": ["With 2% less and more volume (steps of 0.02 in ln V), and the shape and atoms relaxed, the pressure changes by +0.47 and −0.44 GPa, which is a bulk modulus of 22.7 GPa. Each 1% of volume changes a by 0.42%, b by 0.28% and c by 0.17%, and the angles too.", "The r²SCAN+rVV10 gap changes by −2 meV when squeezed and by +1 meV when stretched, so dE/d ln V is 0.06 eV and dE/dP is −2.8 meV per GPa.", "The least direct gap changes by −6 meV when squeezed and by +3 meV when stretched, so its dE/d ln V is 0.22 eV and its dE/dP is −9.6 meV per GPa. The two sides differ, so that slope is rough.", "A slope of under 1 eV in the volume is within the method's error, so even its sign is unsure.", "The remaining notes are on the crystal's structure and ground state.", "Its volume ends 5% smaller than in the measured structure from which it began."]}, "run_times": {"this_property": ["r²SCAN+rVV10 relaxation in a fixed cell, 9 runs (52 atoms, 84 k-points): from 34 s (4 steps) to 89 s (10 steps) on 16 vCPUs (Intel Xeon), summing to 9.0 min.", "r²SCAN+rVV10 single point with band energies, 3 runs (52 atoms, 20 k-points, bands at 32 k-points): 13 to 27 s each on 16 vCPUs (Intel Xeon), summing to 61 s.", "Together these used 2.7 vCPU-hours."]}}